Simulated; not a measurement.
{"formula": "Ti5Co", "space_group": "P6_3/mmc", "property": "magnetocrystalline anisotropy and orbital moments", "method": {"name": "r²SCAN with spin–orbit coupling, in the projected form, by second variation, summed by tetrahedra", "program": "dft", "known_error": "On 20 ferromagnetic metals in our tests, given their measured structures and orders, it had the measured easy direction for 16 and the anisotropy constant within a factor of two for 10, but another order can reverse its sign. r²SCAN has no unique form for spins that can tilt. On 60 random magnets with small cells, in the DFT code but with smearing, older PAW data and coarser k-meshes, the spin–orbit part in its multicollinear form, which we trust less, differed from the projected form's by a median of 21%, and had the other sign for 6. In the projected form, second variation came within 10% of self-consistent runs for 56 of the 58 of those that had both."}, "notes": ["The anisotropy is for 0 K, and includes the dipolar energy. We haven't tested the orbital moments against measurements.", "An element's sites are numbered as they come in the structure.", "The remaining notes are on the crystal's structure and ground state.", "r²SCAN puts the magnetic metals Cr, Fe and Co too low in energy beside many of their compounds, so one that has been made can seem unstable, most of all where that element is among its competing phases."], "caution": "The crystal's structure or ground state is in some doubt; see the notes after the results.", "values": {"anisotropy_constant_MJ_per_m3": -0.028, "anisotropy_energy_meV_per_magnetic_atom": -0.017, "easy_plane_at_right_angles_to": "c", "direction_is_clear_of_the_k_point_error": true, "orbital_moments_μB": {"spins along c": {"Ti1": 0.003, "Ti2": -0.003, "Co": 0.025}, "spins along a": {"Ti1": -0.001, "Ti2": -0.002, "Co": 0.015}}}, "structure": {"cell": {"a": 5.502, "c": 7.293}, "sites": [["Ti", "4f", "1/3", "2/3", 0.0706], ["Ti", "6h", 0.8313, 0.6626, 0.25], ["Co", "2a", 0, 0, 0]], "relaxed_in": "r²SCAN", "starting_structure": "a calculated one from the Open Quantum Materials Database"}, "ground_state": {"method": "r²SCAN", "program": "dft", "energy_above_hull_meV_per_atom": 100, "magnetic_order": "ferromagnetic"}, "notes_on_the_results": {"notes": ["Spin–orbit coupling is added to the collinear state by second variation. In r²SCAN the spin moments within atomic spheres are Ti1 0.09, Ti2 −0.12, Co 0.46 μB.", "The spins lie in the plane at right angles to c. Along c they cost 0.0168 meV per magnetic atom more, so K = −0.0282 MJ/m³, to within about 0.0069 from the k-points and how they are summed.", "In meV per magnetic atom, the energy along a less that along c is made of −0.0161 from spin–orbit coupling in second variation with smearing, +0.0018 from removing the smearing and −0.0025 from the dipolar fields between the atoms (without a sample's shape). Half the change in each element's spin–orbit energy is Ti +0.0022, Co −0.0181. That splits what two elements cause together equally between them, and would add up to the first part if second order were exact.", "Orbital moments are means over a site's atoms, projected on orthogonalised (Löwdin) atomic orbitals, in second variation, and positive where parallel to the atom's spin.", "The dipolar part is summed over the spin density of the run without spin–orbit coupling. It leaves out each atom's field on itself, taking an atom to be all the points that lie nearest to it. With touching spheres as the atoms, it would be −0.0027 meV per magnetic atom, in place of −0.0025.", "In its projected form, r²SCAN sees the spin density only along the direction that is being tested, so a tilt of the spins away from that direction has no exchange field.", "The finest k-mesh has 1,960 points. The directions' energies are summed on it by tetrahedra, which have no smearing but converge more slowly with the k-mesh. The density, the spin and orbital moments and the elements' shares have a Gaussian smearing of 0.1 eV. The PAW data and the cutoff, of 561 eV, are the defaults of the DFT code.", "The remaining notes are on the crystal's structure and ground state.", "Another structure of this formula, one from OQMD in space group Cmcm, lies 7 meV per atom below the crystal.", "DFT often gives a metal weak moments that the real one lacks, so this one's may not be real."]}, "run_times": {"this_property": ["r²SCAN single point (12 atoms, 245 k-points, spin-polarised): 97 s on 4 vCPUs (Intel Xeon).", "NumPy and SciPy, dipolar sum over the spin density: 12 s on 4 vCPUs (Intel Xeon).", "r²SCAN single point with force-theorem magnetic anisotropy, continued from the converged state (12 atoms, 245 k-points, 1,960-point k-mesh for the non-self-consistent bands, spin-polarised): 6.6 min on 4 vCPUs (Intel Xeon).", "Together these used 34 vCPU-minutes."]}}